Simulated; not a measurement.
{"formula": "AgAsSeS", "space_group": "Pm", "property": "surface energy and work function", "of": {"face": "(0 1 0)", "termination": "half a plane of AsS, with AgSe at 1.88 Å beneath it as cut"}, "method": {"name": "r²SCAN on a slab", "program": "dft", "known_error": "In our r²SCAN tests, work functions were 0.2 eV too low on average and up to 0.7 (37 faces of 16 crystals), and five elements' mean surface energies within 21% of measurement; compounds' are untested."}, "notes": ["The surface stress is rough: in our test on one face of a metal, it went from 0.8 to 1.9 N/m with the mesh and the thickness.", "The cut leaves half of one plane on each side, and a face that ends in a whole plane can have very different values.", "The cut breaks 8.5 Ag–S (2.70 to 2.90 Å) and 4.2 As–Se (2.53 Å) bonds per nm², for the two new faces together.", "The slab is bare and stoichiometric. A learned potential (PET-OMat) chose its cut and starting positions, from which r²SCAN relaxed it, with its middle held. A reconstruction may have been missed, and no other thickness was tried.", "The remaining notes are on the crystal's structure and ground state.", "r²SCAN puts Cu's and Ag's filled d levels too high, so such a compound's gap is typically 0.6 to 1.1 eV too narrow, and can close."], "caution": "Some of these results are doubtful; see the notes after them.", "values": {"surface_energy_J_per_m2": 0.25, "work_function_eV": null, "tensile_surface_stress_averaged_over_directions_N_per_m": -0.1, "outer_atoms_move_out_from_slab_middle_A": {"As": -0.33, "S": -0.33}}, "structure": {"cell": {"a": 3.994, "b": 3.764, "c": 5.938, "beta": 94.25}, "sites": [["Ag", "1a", 0, 0, 0], ["As", "1b", 0.5032, 0.5, 0.538], ["Se", "1a", 0.0914, 0, 0.4492], ["S", "1b", 0.5257, 0.5, 0.9071]], "relaxed_in": "r²SCAN", "starting_structure": "a calculated one from the Alexandria database", "slab": {"atoms": 32, "thickness_A": 15.1, "surface_cell": {"a": 5.94, "b": 7.99, "gamma": 85.7}}}, "ground_state": {"method": "r²SCAN", "program": "dft", "energy_above_hull_meV_per_atom": 23, "magnetic_order": "none"}, "notes_on_the_results": {"notes": ["The crystal has next to no gap, but the slab has one of 0.63 eV, and its Fermi level is taken at the middle of that. So its levels are unreliable, and aren't given as values.", "The atoms of so soft a crystal can stay where the learned potential left them, with forces under the limit, so the outer atoms' moves are unsure.", "Another cut of this face gives 0.34 J/m²."]}, "run_times": {"this_property": ["The learned potential PET-OMat, first guess at the structure, which DFT may not use (4 atoms): 8 s on 4 vCPUs (AMD EPYC).", "The learned potential PET-OMat, screening and relaxations of candidate slabs, 3 runs (at most 112 atoms): from 45 s (1 face) to 3.4 min (12 faces) on 16 vCPUs, summing to 6.0 min.", "r²SCAN relaxation in a fixed cell, 5 runs (cell with vacuum): from 58 s (32 atoms, 35 k-points, 6 steps) to 5.2 min (32 atoms, 36 k-points, 9 steps) on 16 vCPUs, summing to 12 min.", "r²SCAN single point, 10 runs: from 14 s (8 atoms, 1,088 k-points) to 77 s (32 atoms, 64 k-points, cell with vacuum) on 16 vCPUs, summing to 6.2 min.", "r²SCAN single point with band energies, 3 runs (cell with vacuum): from 24 s (16 atoms, 150 k-points, bands at 33 k-points) to 91 s (32 atoms, 70 k-points, bands at 29 k-points) on 16 vCPUs (AMD EPYC), summing to 3.1 min.", "Together these used 7.2 vCPU-hours.", "These runs were for 5 cuts of its faces together."]}}